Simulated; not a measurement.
{"step": "Ru(dmpd)2* → Ru(CH3C(CH)CHC(CH2)CH3)(dmpd)* + H*", "covered_by": "CO*, 10 in the cell, or 5.9 a nm²", "abbreviations": {"dmpd": "2,4-dimethylpentadienyl, C7H11"}, "face": "Ru(10-15)", "about": "Part of a network of reactions for the thermal atomic layer deposition of Ru on itself. The slab was cut from the crystal at rev-vdW-DF2's lattice (a = 2.711, c = 4.276 Å), and is 7.2 Å thick, with its lowest 50% of atoms held. It has narrow (0001) terraces, between steps of both close-packed sorts. In rev-vdW-DF2's tests of this slab with Cl, CO and an adatom, a finer k-mesh than the energies' moved an energy of adsorption by up to 0.01 eV (0.6%), a wider cell (where the site was the same) by 0.01 eV (0.6%), and more held layers by 0.13 eV (7.0%), where the percentages are of those energies' mean size.", "method": "Plane-wave PAW DFT in our DFT code. rev-vdW-DF2 made the structures and vibrations, from starts that learned potentials proposed, and r²SCAN+rVV10, optB88-vdW and RPBE are single points on those structures. optB88-vdW is close kin to rev-vdW-DF2, so their agreement shows little. RPBE has no dispersion, so it binds large fragments too weakly, to the slab and to each other. A star marks what is adsorbed. Energies are electronic, with no zero-point energy unless they say so. PET-MAD ran with D3 dispersion. The slab is Ru100, with its lowest 50 atoms held, in a cell of 1.69 nm² by 25 Å, with a dipole correction. Its k-mesh is 2×2 shifted for structures and 2×2 shifted for energies, which are extrapolated from a Gaussian smearing of 0.2 eV. Each energy had a search for lower electronic states. rev-vdW-DF2's also tested for a magnet, and the other methods have spin only where it found one. In a bond or a structure the slab's atoms are marked (s) and the layer's (l), and z is from the slab's highest atom under the layer alone. Atoms count as bonded within 1.22 times the sum of their covalent radii plus 0.1 Å, and hollows of different stacking aren't told apart. Wavenumbers are with the slab held still, so by the reduced mass the stretch of a bond to one of its atoms is too low, by up to about half where that atom is much the lighter. The layer is held still too, so the stretch of a heavy atom's bond to one of its light atoms can be several times too low. The layer's copies are spectators, and whatever the equation names is added to them. Every structure has that same count, which stay whole on the slab but are arranged anew, and its energy is taken against the layer alone, as its own search arranged it, which needn't be the lowest way. What is added can squeeze the spectators into the rest of a small cell, which can cost more than on a wide face at this coverage. Only a metal atom that is added, bare or in a complex, may bond to spectators, and not if one of its ligands is their like. Any other bond to one counts as another species, and so as another step. Whether such a layer would form, or last at a process's temperature, isn't tested here. Each reactant and product is at its lowest found, in a cell of its own with the whole layer. But Ru(dmpd)2* was sought by landing the free molecule, so a lower form may lie behind a barrier. A path may pass through such a form, and the values still count from the given one.", "the_layer_alone_in_rev-vdW-DF2": {"copies_by_their_bonds": {"C to 2 Ru": 10}}, "search": "The learned potential PET-MAD began 18 scans and 40 guesses with the bonds half made, tried tops in 112 further arrangements of the spectators, and refined the lowest. DFT tried 3 of its lowest paths, and a lower one may exist. Moves between sites, of the spectators too, are taken to be faster than the step.", "known_errors": ["Against 15 barriers of small molecules on Ru, Rh, Ir and NiAl, derived from measurements (three are those of functionals that match molecular beams, one of them RPBE), the mean absolute error was 0.41 eV (46% of the mean size) in rev-vdW-DF2, 0.50 (55%) in r²SCAN+rVV10, 0.35 (39%) in optB88-vdW and 0.16 (18%) in RPBE. On average rev-vdW-DF2 put the 7 from the gas 0.56 eV (77%) too low, the 5 splittings on the surface 0.29 eV (31%) too low and the 3 recombinations 0.28 eV (22%) too high. In rev-vdW-DF2, 29 differences between them of over 0.2 eV (0.87 on average) were 58% off, and 86% had the right sign. So rev-vdW-DF2 missed our pass mark (0.2 eV and 25%, with differences under 50% off and 85% right in sign). RPBE met it. Trends between faces are barely tested. No measured case had a halogen, a precursor or a large ligand, or was on Mo or a silicide.", "In all 26 whole reactions that were checked against tabulated enthalpies (of metal halides, carbonyls and RuO₄), all four methods put the way from the gaseous precursor to the film too far uphill, by a mean 1.6 to 1.9 eV a molecule (47% to 57% of the mean size). Their spread doesn't show this error, and how it's shared among the steps is unknown.", "That check is of clean faces. Among spectators only two values were checked, water's binding among O on Ru and CO's barrier to burning among O on Rh (with 0.44 of a layer, against the measured 0.5), and the mean absolute error was 0.18 eV (20% of the mean size) in rev-vdW-DF2, 0.33 (37%) in r²SCAN+rVV10, 0.18 (21%) in optB88-vdW and 0.27 (30%) in RPBE. These are too few for a pass.", "A lower arrangement may exist. A fragment that is no step's reactant has seldom had such a start.", "Of 161 random states and tops on covered faces, a search twice as long from another seed found one lower by over 0.1 eV for 29 (18%), by 1.12 eV at most, and only a higher one for 25. It found one for 1 of the 2 that had none.", "In 14 random cases with no spin in the narrower cells, VASP's r²SCAN+rVV10 gave the saddles' heights over their two ends within 0.008 eV of this program's on average (1.0% of their mean size), and 0.04 eV at worst."], "outcome": "The top is a saddle that was converged on DFT's forces, with a negative curvature along its mode. DFT relaxations from its two sides gave the structures before and after it. Those could stop at 0.05 eV/Å, so either may be a shelf and no true minimum.", "top_above_the_reactants_eV": {"covered": {"rev-vdW-DF2": 0.03, "r²SCAN+rVV10": -0.02, "optB88-vdW": 0.05, "RPBE": 0.04, "range": "0.07 eV, of values near zero (0.07 eV without RPBE)"}, "clean": {"rev-vdW-DF2": 0.11, "r²SCAN+rVV10": 0.15, "optB88-vdW": 0.13, "RPBE": 0.09}}, "top_above_the_free_molecule_eV": {"covered": {"rev-vdW-DF2": -3.51, "r²SCAN+rVV10": -4.16, "optB88-vdW": -3.29, "RPBE": 1.43, "range": "5.59 eV, 180% of their mean size (0.87 eV without RPBE)", "signs": "differ, but only by RPBE's"}, "clean": {"rev-vdW-DF2": -4.65, "r²SCAN+rVV10": -5.3, "optB88-vdW": -4.37, "RPBE": -1.22}}, "rise_of_the_top_from_the_clean_face_eV": {"rev-vdW-DF2": 1.15, "r²SCAN+rVV10": 1.14, "optB88-vdW": 1.08, "RPBE": 2.65, "range": "1.57 eV, 104% of their mean size (0.07 eV without RPBE)", "signs": "agree"}, "rates": {"about": "By transition-state theory, at kT/h over the highest in free energy of the top and the two sides, with no tunnelling, diffusion or count of equivalent paths. Where two fragments meet, a constant is per site, and is to be multiplied by both coverages. The adsorbate's atoms vibrate harmonically on a rigid slab, with imaginary modes and those under 50 cm⁻¹ raised to that, which understates the entropy of what is loosely bound. They leave out the layer's own vibrations and the entropy of its arrangements. The products apart have no energy here, so no rise to them is counted.", "°C": [200, 300, 400], "forward": {"rev-vdW-DF2_zero_point_change_to_the_top_eV": -0.07, "rev-vdW-DF2_prefactor_over_the_top_at_300_°C_per_s": "3.6e+12", "log10_rate_constant_per_s": {"rev-vdW-DF2": [12.9, 12.9, 12.9], "r²SCAN+rVV10": [13.0, 13.1, 13.1], "optB88-vdW": [12.7, 12.7, 12.7], "RPBE": [12.8, 12.8, 12.8], "range": [0.3, 0.4, 0.4], "range_without_RPBE": [0.3, 0.4, 0.4]}}, "from_the_gas": {"about": "Of an ideal gas that is trapped at every collision, and then either leaves or takes this step, on 15 sites a nm². It assumes a free way to where the path begins, which may be a ready hole in the layer, so the real chance may be orders of magnitude lower.", "collisions_per_site_and_s_at_10_Pa": [4700.0, 4300.0, 4000.0], "log10_chance_per_collision_if_the_way_in_is_free": {"rev-vdW-DF2": [0.0, 0.0, 0.0], "r²SCAN+rVV10": [0.0, 0.0, 0.0], "optB88-vdW": [0.0, 0.0, 0.0], "RPBE": [-19.4, -17.1, -15.4], "range": [19.4, 17.1, 15.4], "range_without_RPBE": [0.0, 0.0, 0.0]}}}, "in_rev-vdW-DF2": {"apart": {"Ru(dmpd)2*": "Ru to 5 Ru; C to 1 Ru (×4); C to 3 Ru; H to 1 Ru; C to 2 Ru", "H*": "H to 3 Ru"}, "along_the_path": {"before": {"eV_against_the_top_on_the_structures_mesh": -0.04, "parting_C20–H21_Å": 1.21, "bonded": "Ru to 5 Ru; C to 1 Ru (×4); C to 3 Ru; H to 1 Ru; C to 2 Ru"}, "top": {"eV_against_the_top_on_the_structures_mesh": 0.0, "parting_C20–H21_Å": 1.43, "bonded": "Ru to 5 Ru; C to 1 Ru (×4); C to 3 Ru; H to 2 Ru; C to 2 Ru"}, "after": {"eV_against_the_top_on_the_structures_mesh": -0.13, "parting_C20–H21_Å": 1.96, "bonded": "Ru to 5 Ru; C to 1 Ru (×4); C to 3 Ru; H to 3 Ru; C to 2 Ru"}}, "at_the_top": {"bonds_to_the_slab_Å": {"Ru1–Ru(s)": [2.71, 2.75, 2.76, 2.8, 2.92], "C10–Ru(s)": [2.42], "C12–Ru(s)": [2.17], "C13–Ru(s)": [2.33, 2.4, 2.52], "C20–Ru(s)": [2.14], "H21–Ru(s)": [1.82, 2.0], "C30–Ru(s)": [2.15], "C31–Ru(s)": [2.21, 2.31]}, "own_bonds_Å": {"Ru1–C2": 2.24, "Ru1–C5": 2.3, "C2–C5": 1.41, "C5–C6": 1.51, "C5–C10": 1.46, "C10–C12": 1.43, "C12–C13": 1.46, "C12–C16": 1.51, "Ru1–C20": 2.19, "Ru1–C23": 2.21, "C20–C23": 1.42, "C23–C24": 1.51, "Ru1–C28": 2.22, "C23–C28": 1.44, "C28–C30": 1.5, "C30–C31": 1.45, "C30–C34": 1.52}, "bader_charge_e": -0.23, "bader_charges_e": {"Ru1": 0.39, "C2": -0.14, "C5": -0.06, "C6": 0.03, "C10": -0.13, "C12": -0.08, "C13": -0.28, "C16": -0.03, "C20": -0.3, "C23": -0.06, "C24": 0.02, "C28": -0.09, "C30": -0.07, "C31": -0.25, "C34": 0.02}, "work_function_eV": {"the_layer_alone": 6.59, "with_it": 5.04}, "wavenumbers_cm-1": "496i 79 88 104 124 134 143 147 158 180 194 208 214 219 223 236 250 261 269 287 292 299 306 327 346 361 382 387 417 436 442 461 472 487 515 520 554 580 585 654 670 704 783 798 842 884 889 902 920 924 951 959 972 975 978 982 988 995 999 1004 1007 1031 1047 1142 1173 1180 1198 1225 1246 1259 1296 1330 1334 1346 1350 1355 1360 1362 1368 1378 1387 1418 1420 1424 1433 1435 1442 1449 1458 1468 2530 2627 2753 2890 2904 2932 2933 2945 2960 2971 2988 2993 3000 3006 3035 3039 3052 3062 3064 3070 3091", "to_the_nearest_spectators_Å": ["H15–O(l) 2.26", "H11–O(l) 2.29", "H33–O(l) 2.37"], "structure_Å": "Ru1 0.00 0.00 0.96; C2 1.17 -1.55 2.06; H3 1.86 -1.94 1.29; H4 0.61 -2.33 2.58; C5 1.40 -0.35 2.75; C6 1.05 -0.23 4.21; H7 0.91 0.80 4.54; H8 1.91 -0.64 4.77; H9 0.18 -0.84 4.51; C10 2.19 0.77 2.24; H11 1.85 1.73 2.65; C12 3.53 0.84 1.74; C13 4.32 -0.33 1.37; H14 5.41 -0.09 1.28; H15 4.21 -1.22 2.02; C16 4.22 2.18 1.80; H17 3.56 3.00 2.08; H18 4.80 2.46 0.86; H19 5.05 2.13 2.53; C20 -1.63 1.45 1.07; H21 -2.94 1.42 0.49; H22 -1.48 2.53 1.13; C23 -1.56 0.77 2.32; C24 -1.45 1.61 3.57; H25 -2.41 2.15 3.68; H26 -0.67 2.38 3.50; H27 -1.31 1.01 4.47; C28 -1.65 -0.66 2.28; H29 -1.25 -1.13 3.19; C30 -2.91 -1.39 1.92; C31 -2.87 -2.80 1.62; H32 -1.83 -3.24 1.73; H33 -3.65 -3.43 2.05; C34 -4.05 -0.93 2.83; H35 -4.26 0.14 2.70; H36 -3.75 -1.08 3.88; H37 -4.98 -1.49 2.65; Ru(s) 0.54 0.50 -1.70; Ru(s) -2.01 0.64 -0.88; Ru(s) -0.73 -1.75 -0.99; Ru(s) 1.22 2.45 -0.08; Ru(s) 2.55 0.13 -0.07; Ru(s) 5.07 -0.16 -0.89; Ru(s) 3.83 -2.33 -0.09; Ru(s) -4.71 0.78 -0.19; Ru(s) -3.38 -1.60 -0.17; Ru(s) -2.04 -3.96 -0.21; O(l) 4.36 -3.38 2.64; O(l) 1.35 3.96 2.54; O(l) -5.76 -4.52 2.11"}}, "notes": ["Ru(dmpd)2* is bound differently on the clean face (Ru to 5 Ru; C to 1 Ru (×6); H to 1 Ru (×2); C to 2 Ru), so the two faces' values are of unlike states.", "In RPBE the reactant lies above the free molecule at this structure, so barriers and rates from that state mean little there."], "doubts": ["The barrier to getting through the layer from the gas has no estimate here, and may be what limits this step.", "Some of these results are doubtful; see the notes after them."], "notes_on_the_results": {"doubts": ["In rev-vdW-DF2 1 of 4 starts of Ru(dmpd)2* on the clean face didn't stay as they were. The lowest of those became Ru(CH3C(CH)CHC(CH2)CH3)(dmpd)* + H*, 0.27 eV below the given state, which may be short-lived."]}, "run_times": ["a search for a fragment's layers with the learned potential PET-MAD (170 atoms): 7,143 s on 16 vCPUs (AMD EPYC).", "anneals by molecular dynamics, and relaxations with a learned potential, and not DFT (120 atoms): 60 s on one shared H100.", "relaxations with a learned potential, and not DFT (120 atoms): 2 s on one shared H100.", "rev-vdW-DF2 relaxation of a slab in our DFT code, 4 runs (120 atoms): 551 to 918 s each on 16 vCPUs (AMD EPYC, Intel Xeon).", "rev-vdW-DF2 single point on a slab in our DFT code, with a search for lower electronic states, 3 runs (120 to 157 atoms): 83 to 1,564 s each on 16 vCPUs (AMD EPYC, Intel Xeon).", "a search for a fragment's poses with the learned potential PET-MAD (137 atoms): 2,494 s on 16 vCPUs (Intel Xeon).", "a search for a step's saddles with the learned potential PET-MAD, 2 runs (137 to 157 atoms): 2,526 to 2,697 s each on 16 vCPUs (AMD EPYC, Intel Xeon).", "a search for a fragment's poses among spectators with the learned potential PET-MAD (157 atoms): 2,190 s on 16 vCPUs (Intel Xeon).", "rev-vdW-DF2 search for a saddle and its ends in our DFT code, with the learned potential PET-MAD choosing the steps (157 atoms): 3,386 s on 16 vCPUs (Intel Xeon).", "r²SCAN+rVV10 single point on a slab in our DFT code, with a search for lower electronic states, 2 runs (120 to 157 atoms): 322 to 1,995 s each on 16 vCPUs (AMD EPYC, Intel Xeon).", "optB88-vdW single point on a slab in our DFT code, with a search for lower electronic states, 2 runs (120 to 157 atoms): 203 to 231 s each on 16 vCPUs (Intel Xeon).", "RPBE single point on a slab in our DFT code, with a search for lower electronic states, 2 runs (120 to 157 atoms): 59 to 127 s each on 16 vCPUs (AMD EPYC, Intel Xeon).", "rev-vdW-DF2 force constants of an adsorbate by finite differences in our DFT code, 7 runs (157 atoms): 1,194 to 4,570 s each on 16 vCPUs (AMD EPYC, Intel Xeon)."]}